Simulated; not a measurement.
{"material": "MgCl₂ on SnS₂, parallel", "series": ["One layer on SnS₂, parallel, on a common lattice: the upper layer changes", "MgCl₂ on one layer, parallel, on a common lattice: the lower layer changes"], "method": "Plane-wave PAW DFT in VASP, with static nuclei and a dipole correction, for a free-standing stack. It's relaxed in r²SCAN+rVV10 at 380 eV and 12×12 k-points, and again in each of rev-vdW-DF2, optB86b-vdW and LDA, on that method's own lattice. The layers are strained to one lattice, at which their tensions cancel, so there is no moiré. HSE06-D3(BJ) gives single points on the r²SCAN+rVV10 structures, at 350 eV and 9×9 k-points. Levels are generalised Kohn–Sham ones, on the mesh and the lines of symmetry, or for HSE06 on its mesh and at the main method's edges and valleys. Spin–orbit coupling is left out unless it's named, and starts with spin were tried in r²SCAN+rVV10. Each layer's type of structure is assumed, and it may never have been made in that form. The whole upper layer is shifted along the cell's long diagonal, and at each shift only its mean place in the plane is held. Each stacking keeps its symmetry, which in the hollows is threefold. Barriers and stresses are read from a Fourier series through those energies and slopes. Real bilayers switch by moving their walls, so the barrier gives no coercive field. The FFT grids are set by hand, so that compared runs share them, and VASP warns wherever one is under its accurate size.", "definitions": "In the eclipsed stacking the facing anions lie over each other, and the hollow ones are a third and two thirds of the cell's long diagonal from it. A stacking's letters are its planes' sites from the bottom, with capitals for the anions and a space between layers. Two layers are parallel if the sites run the same way from the first plane of each to its second. The binding energy is against the layers alone on the same lattice, per area of one interface, and a spacing is between the facing planes of atoms. The potential's step is the electrostatic potential in the vacuum above less that below, and so is positive where the dipole points up. An electron's vacuum level is that much higher below than above. The polarisation is the dipole per area, which is ε₀ times the step. The moved electrons are those that cross the middle of a gap as the layers are put together.", "known_errors": ["Against measurements, r²SCAN+rVV10's mean absolute error, as a share of their mean, is 16% for the steps of BN's and four dichalcogenides' parallel stacks of 2 to 6 layers (chiefly Wang et al., arXiv:2108.07659, and Cao et al., arXiv:2407.20303; 14 values, mostly too low; 18% in changes between like cases, with 13 of 16 the right way; mark met); 2.8% for a BN bilayer's steps up to 1.7 GPa (arXiv:2609.30491; 5 values, mostly too high; 13% in changes between like cases, with 10 of 10 the right way; mark met); 6% for the splittings at K between the layers of WSe₂ (2 values; 36% in changes between like cases, with 1 of 1 the right way; mark met); 7% for bilayers' shear modes (10 values, mostly too low; 29% in changes between like cases, with 4 of 4 the right way; mark met); 6% for their breathing modes (7 values, mostly too low; 48% in changes between like cases, with 5 of 5 the right way; mark met); 51% for a shear wall's width in WS₂ (Weston et al., arXiv:1911.12664, who don't define it; 1 value, too high; mark missed); 0.3% for hexagonal layers' lattice constants, against their bulk crystals' (11 values, mostly too high; 2.2% in changes between like cases, with 53 of 53 the right way; mark met); 1.6% for the distances between layers' middles, against their bulk crystals' (13 values, mostly too high; 3.4% in changes between like cases, with 67 of 67 the right way; mark met). The marks are our own, and were set beforehand.", "Barriers and binding energies weren't checked against measurements. In an early sample of these bilayers, the bridge's energy differs from the RPA's by 6% (40 cases, and 30% at worst) in r²SCAN+rVV10, and by 77% (40 cases, mostly above, and 124% at worst) in HSE06-D3(BJ). Neither the RPA nor HSE06-D3(BJ) has its own spacings, on which that energy depends steeply.", "The LDA has no long-range dispersion. Its binding energies in an early sample of bilayers differ from r²SCAN+rVV10's by 34% (144 cases, mostly below, and 50% at worst).", "In an early sample, Quantum ESPRESSO differs from VASP by 7% (47 cases, mostly below, and at worst −9.9 against +1.9 mV) in the step, and 11% (56 cases, mostly below, and 18% at worst) in the bridge's energy. Each such percentage is the sum of the differences' sizes over the sum of the values'. A later case can differ by more than the sample's worst.", "A Janus layer's own step differs between the codes through Quantum ESPRESSO's potentials, which were made for PBE. In one MoSSe layer its step is 11% under VASP's with PseudoDojo's and 5% over with SG15's, while harder potentials move VASP's by under 2%.", "Band edges and gaps weren't checked against measurements. These methods' gaps, HSE06's included, are usually under a free layer's quasiparticle gap."], "layers_from_the_bottom": [{"layer": "SnS₂", "structure": "octahedral (T)", "r²SCAN+rVV10": {"own_lattice_constant_A": 3.655, "strain_percent": -0.41, "size_of_its_own_step_V": 0.0}}, {"layer": "MgCl₂", "structure": "octahedral (T)", "r²SCAN+rVV10": {"own_lattice_constant_A": 3.613, "strain_percent": 0.76, "size_of_its_own_step_V": 0.0}}], "symmetry": "The two hollow stackings aren't related by symmetry, so they can differ in energy, and their dipoles needn't be opposite.", "lattice_constant_A": {"r²SCAN+rVV10": 3.64, "rev-vdW-DF2": 3.66, "optB86b-vdW": 3.654, "LDA": 3.598}, "binding_energy_in_the_lower_hollow_meV_per_A2": {"r²SCAN+rVV10": 12.47, "LDA": 7.47}, "stackings": {"first hollow": {"sites": "AbC AbC", "spacing_A": {"r²SCAN+rVV10": 3.146, "rev-vdW-DF2": 3.085, "optB86b-vdW": 3.088, "LDA": 2.969}, "potential's_step_mV": {"r²SCAN+rVV10": 95.3, "rev-vdW-DF2": 121.8, "optB86b-vdW": 118.5, "LDA": 140.5, "HSE06-D3(BJ)": 79.5}, "upward_force_left_on_the_upper_layer_eV_per_A_per_cell": {"HSE06-D3(BJ)": -0.051}, "electrons_moved_up_1e12_per_cm2": {"r²SCAN+rVV10": [-2.53]}, "shear_mode_of_rigid_layers_per_cm": {"r²SCAN+rVV10": 18.5, "rev-vdW-DF2": 19.0, "optB86b-vdW": 19.2, "LDA": 19.4}, "breathing_mode_of_rigid_layers_per_cm": {"r²SCAN+rVV10": 36.8, "rev-vdW-DF2": 37.7, "optB86b-vdW": 38.1, "LDA": 37.7}, "gap_eV": {"r²SCAN+rVV10": 1.952, "rev-vdW-DF2": 1.487, "rev-vdW-DF2 with spin–orbit coupling": 1.488, "optB86b-vdW": 1.509, "LDA": 1.47, "HSE06": 2.464}, "valence_and_conduction_edges_against_the_vacuum_above_eV": {"r²SCAN+rVV10": [-6.996, -5.044], "rev-vdW-DF2": [-6.793, -5.306], "rev-vdW-DF2 with spin–orbit coupling": [-6.791, -5.303], "optB86b-vdW": [-6.755, -5.245], "LDA": [-6.697, -5.227], "HSE06": [-7.301, -4.837]}, "their_places": {"r²SCAN+rVV10": ["0.28 of the way from Γ to M, with 100% and 0% on the layers from the bottom", "M, with 99% and 1% on the layers from the bottom"], "rev-vdW-DF2 with spin–orbit coupling": ["0.28 of the way from Γ to M, with 100% and 0% on the layers from the bottom", "M, with 99% and 1% on the layers from the bottom"], "HSE06": ["0.28 of the way from Γ to M, with 100% and 0% on the layers from the bottom", "M, with 99% and 1% on the layers from the bottom"]}}, "second hollow": {"sites": "AbC BcA", "energy_over_the_first_hollow_meV_per_cell": {"r²SCAN+rVV10": -0.14, "rev-vdW-DF2": 1.74, "optB86b-vdW": 1.67, "LDA": 1.15, "HSE06-D3(BJ)": 1.53}, "spacing_A": {"r²SCAN+rVV10": 3.153, "rev-vdW-DF2": 3.109, "optB86b-vdW": 3.109, "LDA": 2.984}, "potential's_step_mV": {"r²SCAN+rVV10": 78.1, "rev-vdW-DF2": 95.1, "optB86b-vdW": 93.1, "LDA": 108.9, "HSE06-D3(BJ)": 63.6}, "upward_force_left_on_the_upper_layer_eV_per_A_per_cell": {"HSE06-D3(BJ)": -0.048}, "electrons_moved_up_1e12_per_cm2": {"r²SCAN+rVV10": [-2.19]}, "shear_mode_of_rigid_layers_per_cm": {"r²SCAN+rVV10": 18.4, "rev-vdW-DF2": 18.1, "optB86b-vdW": 18.3, "LDA": 18.9}, "breathing_mode_of_rigid_layers_per_cm": {"r²SCAN+rVV10": 37.4, "rev-vdW-DF2": 37.7, "optB86b-vdW": 38.2, "LDA": 38.2}, "gap_eV": {"r²SCAN+rVV10": 1.932, "rev-vdW-DF2": 1.462, "rev-vdW-DF2 with spin–orbit coupling": 1.463, "optB86b-vdW": 1.485, "LDA": 1.438, "HSE06": 2.447}, "valence_and_conduction_edges_against_the_vacuum_above_eV": {"r²SCAN+rVV10": [-7.014, -5.082], "rev-vdW-DF2": [-6.819, -5.357], "rev-vdW-DF2 with spin–orbit coupling": [-6.817, -5.354], "optB86b-vdW": [-6.779, -5.294], "LDA": [-6.729, -5.291], "HSE06": [-7.317, -4.87]}, "their_places": {"r²SCAN+rVV10": ["0.28 of the way from Γ to M, with 100% and 0% on the layers from the bottom", "M, with 100% and 0% on the layers from the bottom"], "rev-vdW-DF2 with spin–orbit coupling": ["0.28 of the way from Γ to M, with 100% and 0% on the layers from the bottom", "M, with 99% and 1% on the layers from the bottom"], "HSE06": ["0.28 of the way from Γ to M, with 100% and 0% on the layers from the bottom", "M, with 100% and 0% on the layers from the bottom"]}}, "bridge": {"sites": "midway between the hollows", "energy_over_the_first_hollow_meV_per_cell": {"r²SCAN+rVV10": 11.04, "LDA": 11.24, "HSE06-D3(BJ)": 15.09}, "spacing_A": {"r²SCAN+rVV10": 3.252, "LDA": 3.1}, "potential's_step_mV": {"r²SCAN+rVV10": 74.4, "LDA": 107.6, "HSE06-D3(BJ)": 62.2}, "upward_force_left_on_the_upper_layer_eV_per_A_per_cell": {"HSE06-D3(BJ)": -0.047}}, "eclipsed": {"sites": "AbC CaB", "energy_over_the_first_hollow_meV_per_cell": {"r²SCAN+rVV10": 52.76, "rev-vdW-DF2": 53.5, "optB86b-vdW": 56.81, "LDA": 43.5, "HSE06-D3(BJ)": 71.2}, "spacing_A": {"r²SCAN+rVV10": 3.738, "rev-vdW-DF2": 3.663, "optB86b-vdW": 3.653, "LDA": 3.609}, "potential's_step_mV": {"r²SCAN+rVV10": 33.5, "rev-vdW-DF2": 53.0, "optB86b-vdW": 54.2, "LDA": 48.6, "HSE06-D3(BJ)": 31.8}, "upward_force_left_on_the_upper_layer_eV_per_A_per_cell": {"HSE06-D3(BJ)": -0.045}}}, "sliding_between_the_hollows": {"change_in_the_step_from_the_first_to_the_second_mV": {"r²SCAN+rVV10": -17.2, "rev-vdW-DF2": -26.7, "optB86b-vdW": -25.4, "LDA": -31.6, "HSE06-D3(BJ)": -15.8}, "half_the_change_in_polarisation_pC_per_m": {"r²SCAN+rVV10": 0.076, "rev-vdW-DF2": 0.118, "optB86b-vdW": 0.112, "LDA": 0.14, "HSE06-D3(BJ)": 0.07}, "methods_agree_on_that_change's_sign": "yes", "methods_agree_on_the_lower_hollow": "too small to tell in some", "barrier_from_the_lower_hollow_meV_per_cell": {"r²SCAN+rVV10": 11.18, "LDA": 11.25}, "barrier_from_the_lower_hollow_meV_per_A2": {"r²SCAN+rVV10": 0.974, "LDA": 1.003}, "barrier_from_the_higher_hollow_meV_per_cell": {"r²SCAN+rVV10": 11.04, "LDA": 10.1}, "largest_shear_stress_out_of_the_lower_hollow_MPa": {"r²SCAN+rVV10": 234.0, "rev-vdW-DF2": 241.0, "optB86b-vdW": 249.0, "LDA": 243.0}}, "r²SCAN+rVV10_along_the_long_diagonal": {"shift_from_the_eclipsed_stacking_A": [0.0, 1.051, 2.102, 2.627, 3.152, 3.678, 4.203, 5.254], "energy_meV_per_cell": [52.76, 33.37, 0.0, 6.35, 11.04, 6.28, -0.14, 33.38], "spacing_A": [3.738, 3.489, 3.146, 3.203, 3.252, 3.209, 3.153, 3.491], "potential's_step_mV": [33.5, 53.6, 95.3, 86.3, 74.4, 73.8, 78.1, 51.3]}, "r²SCAN+rVV10_structure_in_the_second_hollow": {"cell_A": [[3.1524, -1.8201, 0.0], [3.1524, 1.8201, 0.0], [0.0, 0.0, 23.0]], "fractional_positions": {"S": "0.0000 0.0000 0.3084; 0.6667 0.6667 0.4364", "Sn": "0.3333 0.3333 0.3724", "Cl": "0.3333 0.3333 0.5735; 0.0000 0.0000 0.6916", "Mg": "0.6667 0.6667 0.6325"}}, "run_times": ["r²SCAN+rVV10 relaxation in VASP, 15 runs (3 to 6 atoms): 48 to 393 s each on 8 vCPUs (AMD EPYC, Intel Xeon).", "r²SCAN+rVV10 relaxation in VASP, 6 runs (6 atoms): 330 to 579 s each on 16 vCPUs (AMD EPYC).", "r²SCAN+rVV10 single point and bands in VASP, 2 runs (6 atoms): 173 to 292 s each on 16 vCPUs (AMD EPYC).", "r²SCAN+rVV10 single points in VASP, 2 runs (6 atoms): 338 to 514 s each on 8 vCPUs (AMD EPYC).", "rev-vdW-DF2 relaxation in VASP, 18 runs (3 to 6 atoms): 31 to 428 s each on 8 vCPUs (AMD EPYC, Intel Xeon).", "rev-vdW-DF2 single point and bands in VASP, 2 runs (6 atoms): 146 to 187 s each on 8 vCPUs (AMD EPYC).", "rev-vdW-DF2 single point and bands with spin–orbit coupling in VASP, 2 runs (6 atoms): 217 to 304 s each on 16 vCPUs (AMD EPYC).", "rev-vdW-DF2 single points in VASP, 2 runs (6 atoms): 173 to 255 s each on 8 vCPUs (AMD EPYC).", "optB86b-vdW relaxation in VASP, 18 runs (3 to 6 atoms): 28 to 276 s each on 8 vCPUs (AMD EPYC, Intel Xeon).", "optB86b-vdW single point and bands in VASP, 2 runs (6 atoms): 159 to 218 s each on 8 vCPUs (AMD EPYC).", "optB86b-vdW single points in VASP, 2 runs (6 atoms): 165 to 223 s each on 8 vCPUs (AMD EPYC).", "LDA relaxation in VASP, 18 runs (3 to 6 atoms): 11 to 234 s each on 8 vCPUs (AMD EPYC, Intel Xeon).", "LDA single point and bands in VASP, 2 runs (6 atoms): 119 to 214 s each on 8 vCPUs (AMD EPYC).", "LDA single points in VASP, 2 runs (6 atoms): 149 to 175 s each on 8 vCPUs (AMD EPYC).", "HSE06-D3(BJ) single point in VASP, 4 runs (6 atoms): 705 to 1,188 s each on 32 vCPUs (AMD EPYC, Intel Xeon).", "r²SCAN+rVV10 single points with spin in VASP, 2 runs (6 atoms): 322 to 349 s each on 8 vCPUs (AMD EPYC).", "r²SCAN+rVV10 single points of the layers, together and alone, in VASP, 2 runs (6 atoms): 226 to 232 s each on 8 vCPUs (AMD EPYC)."]}